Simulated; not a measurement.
{"formula": "RbPuVCl6", "space_group": "P-31c", "property": "relaxed structure and formation energy", "method": {"name": "r²SCAN+U (U = 1 eV on Pu and 1 eV on V)", "program": "dft", "known_error": "On 18 oxides and halides of Np and Pu in our tests, each left out of the fit of its elements' energies, it missed measured formation enthalpies by 0.04 eV per atom on average, but, partly against estimated enthalpies, it put some halides 0.05 to 0.27 too low."}, "notes": ["A learned potential took the relaxation's first steps, and DFT finished it. No distortion of lower symmetry was looked for, except any that an order of spins or orbitals brings, so the crystal may be unstable against one.", "The values with spin–orbit coupling rest on a further run, with no atom moved and the spins started along c. All the others leave it out.", "The hull is built from a list of measured and predicted phases of these elements, in the same method. Most of those were relaxed by a learned potential and then loosely by DFT, which in a few left the potential's cell as it was.", "The energies of the metals with a U, and of O₂, F₂ and Cl₂, each have a shift that is fitted to measured formation enthalpies.", "The density takes Pu's mass number as 244.", "The formation energy is relative to bcc Rb, Pu's fitted energy, V's fitted energy and Cl₂'s fitted energy.", "Our list of phases has no other structure of this formula, so none was compared.", "The moments on plutonium are the spins alone, without the orbital moment, which opposes the spin and is usually as large or larger. The real moments on plutonium, and their order, may be quite different, or they may vanish. With five 5f electrons plutonium's real moment is about 1 μB at most, and with six it is zero, so a larger spin here doesn't mean a larger real moment.", "Plutonium has no stable isotope, so this crystal is radioactive.", "Its gap is called direct or indirect in the zone of the magnetic cell, which is twice as large as the crystal's primitive cell and folds its bands.", "The formation energy isn't corrected for spin–orbit coupling.", "In our tests on five chlorides and bromides, the gap in r²SCAN with a U was up to 1.5 eV too narrow.", "r²SCAN+U can choose the wrong magnetic order, or give one to a crystal that really has none."], "caution": "Some of these results are doubtful; see the notes after them.", "values": {"formation_energy_eV_per_atom": -2.128, "energy_above_hull_meV_per_atom": 30, "band_gap_eV": 1.52, "gap_is_direct": true, "least_direct_gap_eV": 1.52, "density_g_per_cm3": 3.37, "volume_Å3_per_atom": 32.52, "magnetic_order": "antiferromagnetic", "kind_of_order_is_decided_in_this_method": true, "net_moment_μB_per_formula_unit": 0.0, "band_gap_with_spin_orbit_eV": 1.7, "dimensions_of_bonding": 3, "is_polar": false, "nearest_neighbours_Å": {"V–Cl": 2.52, "Pu–Cl": 2.74, "Rb–Cl": 3.3}, "neighbours": {"Rb": "6 Cl at 3.30 Å [RbCl₆ octahedron, angles 82 to 98°]", "Pu": "6 Cl at 2.74 Å [PuCl₆ octahedron, angles 79 to 94°]", "V": "6 Cl at 2.52 Å [VCl₆ octahedron, angles 87 to 94°]", "Cl": "1 V at 2.52 Å, 1 Pu at 2.74 Å and 1 Rb at 3.30 Å"}, "shortest_distances_of_other_pairs_Å": {"Pu–V": 3.94}, "lowest_mixture_of_other_formulas": [{"formula": "RbVCl3", "space_group": "P6_3/mmc", "share_of_atoms": 0.556, "formation_energy_eV_per_atom": -1.916, "structure_is_from": "the Materials Project"}, {"formula": "PuCl3", "space_group": "P6_3/m", "share_of_atoms": 0.444, "formation_energy_eV_per_atom": -2.461, "structure_is_from": "the Materials Project"}], "energy_above_that_mixture_meV_per_atom": 30}, "structure": {"cell": {"a": 6.819, "c": 14.535}, "sites": [["Rb", "2b", 0, 0, 0], ["Pu", "2c", "1/3", "2/3", 0.25], ["V", "2d", "2/3", "1/3", 0.25], ["Cl", "12i", 0.0253, 0.377, 0.6488]], "relaxed_in": "r²SCAN+U (U = 1 eV on Pu and 1 eV on V)", "before_relaxation": {"source": "a calculated one from the Alexandria database", "space_group": "P-31c", "cell": {"a": 6.781, "c": 14.786}, "sites": [["Rb", "2b", 0, 0, 0], ["Pu", "2c", "1/3", "2/3", 0.25], ["V", "2d", "2/3", "1/3", 0.25], ["Cl", "12i", 0.0314, 0.3802, 0.6508]]}}, "notes_on_the_results": {"notes": ["Through its 6 Cl, Pu shares edges with 3 V. Through its 6 Cl, V shares edges with 3 Pu. That count leaves out Rb.", "An order of the f orbitals shifts atoms by up to 0.03 Å, which is averaged out in the structure that is given. Before that averaging, Pu has 6 Cl (4 at 2.73 and 2 at 2.76 Å).", "Occupations of the f and d shells' natural orbitals, out of 1 for each spin, with U = 1 eV on Pu and 1 eV on V: Pu, majority 1.00, 0.99 × 4, 0.07 × 2 and minority 0.04 × 2, 0.03, 0.02, 0.01 × 2, 0.00; V, majority 0.99 × 2, 0.98, 0.15 × 2 and minority 0.12 × 2, 0.03 × 3. These 5f orbitals are found without spin–orbit coupling, which would mix them, so the real states are combinations of them.", "The electrons with a U may settle in several states, and this is the lowest that a search found in this cell. The orbitals with a U have less symmetry than the starting structure, and the atoms were free to follow.", "Its band edges weren't searched for again with spin–orbit coupling, so its gap with that may be too wide."]}, "run_times": {"relaxation_and_ground_state": ["The learned potential PET-OMat, first guess at the structure, which DFT may not use (18 atoms): 10 s on 4 vCPUs (AMD EPYC).", "r²SCAN+U single point, 11 runs (spin-polarised): from 36 s (18 atoms, 16 k-points, light settings) to 2.5 min (18 atoms, 16 k-points) on 4 vCPUs, summing to 15 min.", "r²SCAN+U single point, 17 runs (spin-polarised): from 22 s (36 atoms, 8 k-points, light settings) to 2.6 min (36 atoms, 32 k-points) on 16 vCPUs, summing to 18 min.", "r²SCAN+U search for the lowest filling of the orbitals, 3 runs (spin-polarised, light settings): from 94 s (36 atoms, 4 k-points) to 9.0 min (18 atoms, 9 k-points) on 4 vCPUs, summing to 17 min.", "r²SCAN+U relaxation, 6 runs (18 atoms, spin-polarised): from 2.3 min (75 k-points, 2 steps) to 6.1 min (16 k-points, 7 steps) on 16 vCPUs, summing to 24 min.", "r²SCAN+U single point with band energies, 3 runs (36 atoms, spin-polarised): from 58 s (6 k-points, bands at 11 k-points) to 9.3 min (32 k-points, bands at 56 k-points) on 16 vCPUs (Intel Xeon), summing to 14 min.", "r²SCAN+U+SOC single point with band energies (36 atoms, 6 k-points, bands at 11 k-points): 12 min on 32 vCPUs (Intel Xeon).", "Together these used 23 vCPU-hours."]}}